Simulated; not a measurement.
{"formula": "Mg5MnSb4", "space_group": "P3m1", "property": "lattice thermal conductivity", "of": {"temperature_K": 300}, "method": {"name": "the phonons' Boltzmann equation with three-phonon, four-phonon and isotope scattering but none by spins, and wave-like tunnelling between branches, on forces from r²SCAN+rVV10", "program": "The DFT code, phono3py 4.13 and FourPhonon 1.3, with our own scripts for the force constants", "known_error": "In our test of r²SCAN near 300 K on 7 crystals with such strongly damped phonons, it was typically a factor of 1.4 from the measured value, and mostly too low. None of those was a metal or a magnet, or held hydrogen."}, "notes": ["The crystal is taken as perfectly ordered, and any mixing of its elements on one kind of site, as in a solid solution, would usually lower the conductivity, and greatly if their masses differ widely.", "The conductivity is a mean over directions, for the perfect lattice as it is at 0 K, whether or not that survives to this temperature.", "The force constants were fitted to the forces in 70 randomly displaced supercells, with Born charges found by perturbation theory with PBEsol+U, on the crystal as relaxed in that, with a U of 3.9 eV on Mn.", "The strongest bonds set the cubic forces' share, which says little of a loosely held atom.", "The carriers' medians are weighted by the heat that each mode carries, and that of the free path needn't be the product of the other two. These medians follow whichever modes still carry the heat, so more scattering can raise them.", "Branches are counted from the lowest at each wavevector.", "The phonons' mesh has 845 wavevectors, and a listed mode's share of the heat is that of all its equivalent wavevectors together. The modes nearest Γ also stand for the longer waves that the mesh misses, so their shares, and those of the lowest frequencies, depend on the mesh.", "Tunnelling between branches is in the conductivity, and is left out of the shares of the heat and of the medians.", "An element's sites are numbered in the order in which the structure lists them.", "The heat capacity and the diffusivity too are the vibrations' alone.", "Wavevectors q are in the reciprocal axes of the conventional cell.", "The values leave out spin–orbit coupling.", "The remaining notes are on the crystal's structure and ground state.", "A non-collinear magnetic order, of which none was calculated, may be lower.", "Without a U, the gap in r²SCAN+rVV10 of a compound with moments on an open d shell can be several times too narrow.", "With spin–orbit coupling a gap in r²SCAN+rVV10 is usually too narrow, so it needn't be nearer the real one than the gap without.", "r²SCAN+rVV10 can choose the wrong magnetic order, or give one to a crystal that really has none."], "caution": "Some of these results are doubtful; see the notes after them.", "values": {"conductivity_W_per_m_K": 1.3, "conductivity_by_axis_W_per_m_K": {"a": 1.4, "b": 1.4, "c": 1.2}, "isotopically_pure_conductivity_W_per_m_K": 1.4, "conductivity_in_100_nm_grains_W_per_m_K": 1.1, "conductivity_by_axis_within_one_100_nm_grain_W_per_m_K": {"a": 1.2, "b": 1.2, "c": 0.85}, "frequency_below_which_heat_is_carried_in_100_nm_grains_cm-1": {"50%": 50, "90%": 97}, "percent_of_heat_by_the_lowest_three_branches_in_100_nm_grains": 52, "lattice_thermal_diffusivity_mm2_per_s": 0.87, "isochoric_heat_capacity_MJ_per_m3_K": 1.55, "heat_carriers": {"median_free_path_nm": 9.4, "median_speed_km_per_s": 2.1, "median_lifetime_ps": 4.6, "percent_of_heat_capacity_that_carries_half_the_heat": 1.6}, "frequency_below_which_heat_is_carried_cm-1": {"50%": 44, "90%": 90}, "percent_of_heat_by_frequency_cm-1": {"0 to 20": 8, "20 to 40": 33, "40 to 60": 33, "60 to 80": 12, "80 to 100": 8, "100 to 120": 2, "over 120": 5}, "percent_of_heat_by_branch": {"1": 14, "2": 26, "3": 21, "4": 9, "5": 8, "6": 4, "7 to 30": 18}, "modes_that_carry_the_most_heat": [{"branch": 2, "at": "q = (1/13, 0, 1/5)", "equivalent_wavevectors": 6, "frequency_cm-1": 20, "speed_km_per_s": 2.4, "lifetime_ps": 87, "percent_of_heat": 7.8}, {"branch": 3, "at": "q = (0, 0, 1/5)", "equivalent_wavevectors": 2, "frequency_cm-1": 21, "speed_km_per_s": 4.4, "lifetime_ps": 70, "percent_of_heat": 6.2}, {"branch": 3, "at": "q = (1/13, 0, 0)", "equivalent_wavevectors": 6, "frequency_cm-1": 28, "speed_km_per_s": 4.1, "lifetime_ps": 12, "percent_of_heat": 4.2}, {"branch": 1, "at": "q = (1/13, 0, 1/5)", "equivalent_wavevectors": 6, "frequency_cm-1": 18, "speed_km_per_s": 2.1, "lifetime_ps": 59, "percent_of_heat": 4.0}, {"branch": 3, "at": "q = (0, 1/13, 1/5)", "equivalent_wavevectors": 6, "frequency_cm-1": 33, "speed_km_per_s": 3.9, "lifetime_ps": 10, "percent_of_heat": 2.4}, {"branch": 2, "at": "q = (1/13, 1/13, 0)", "equivalent_wavevectors": 6, "frequency_cm-1": 26, "speed_km_per_s": 2.1, "lifetime_ps": 30, "percent_of_heat": 1.9}, {"branch": 2, "at": "q = (1/13, 0, 0)", "equivalent_wavevectors": 6, "frequency_cm-1": 14, "speed_km_per_s": 2.0, "lifetime_ps": 16, "percent_of_heat": 1.3}, {"branch": 5, "at": "q = (0, 0, 2/5)", "equivalent_wavevectors": 2, "frequency_cm-1": 41, "speed_km_per_s": 4.1, "lifetime_ps": 18, "percent_of_heat": 1.2}], "heat_capacity_weighted_anharmonic_linewidth_percent_of_frequency": 5.6, "cubic_forces_at_classical_thermal_displacements_percent_of_harmonic": 24, "four_phonon_percent_of_heat_carrying_phonons_scattering": 11, "tunnelling_percent_of_conductivity": 13}, "structure": {"cell": {"a": 4.518, "c": 14.376}, "sites": [["Mg", "1a", 0, 0, 0], ["Mg", "1a", 0, 0, 0.4973], ["Mg", "1b", "1/3", "2/3", 0.1856], ["Mg", "1b", "1/3", "2/3", 0.6814], ["Mg", "1c", "2/3", "1/3", 0.8667], ["Mn", "1c", "2/3", "1/3", 0.3681], ["Sb", "1a", 0, 0, 0.2998], ["Sb", "1a", 0, 0, 0.796], ["Sb", "1c", "2/3", "1/3", 0.0708], ["Sb", "1c", "2/3", "1/3", 0.5664]], "relaxed_in": "r²SCAN+rVV10", "starting_structure": "a calculated one from the Alexandria database"}, "ground_state": {"method": "r²SCAN+rVV10", "program": "dft", "energy_above_hull_meV_per_atom": 27, "magnetic_order": "antiferromagnetic"}, "notes_on_the_results": {"notes": ["The forces are those of the antiferromagnetic state that was calculated, at 0 K. Its spins then have less symmetry than the crystal, so the fit averages the force constants over their domains, and misses the harmonic forces by 2.1%. Heat that the spins carry is left out, and so is their scattering of phonons. That scattering would lower the lattice's part, above all where the spins are disordered. In our test at 300 K, MnF₂, MnO and MnTe, and NiO and Fe₂O₃ with a U, came out at 0.7 to 1.4 times their measured conductivities, but Cr₂O₃ at 3.4 times.", "The conductivity would be 11% higher without four-phonon scattering, and unchanged in the relaxation-time approximation.", "Our own correction for the longest sound waves, which phono3py's mesh samples poorly, gives 9% of the conductivity.", "The grains' walls are taken to scatter every phonon. The conductivity in grains includes 0.18 W/(m K) of tunnelling, which was calculated again with the walls' scattering added to the modes' widths. The values by axis within one grain include tunnelling.", "Tunnelling isn't calculated again for the mean values without four-phonon scattering and with one isotope of each element, but is held at 0.18 W/(m K).", "By the fitted force constants, the lowest optical mode at Γ is 38 cm⁻¹, moving the atoms mostly perpendicular to c, with 80% of its kinetic energy on Sb (22% on Sb2 and 22% on Sb3) and 11% on Mg; and the lowest mode of the waves that double the cell, at A, is 22 cm⁻¹, moving the atoms mostly perpendicular to c, with 74% of its kinetic energy on Sb (32% on Sb4 and 19% on Sb2) and 17% on Mg. Under 40 cm⁻¹ the fit can be off by tens of cm⁻¹, and can hide a weak instability. A mode can be low because its atoms are heavy, so these shares needn't show which atom is held most loosely.", "At 300 K its phonons are strongly damped. Heat then also shifts their frequencies, which is left out, and can change the value by a third or more.", "A separate calculation of its harmonic spectrum, by frozen waves, found no imaginary mode at its own wavevectors.", "The remaining notes are on the crystal's structure and ground state.", "In its magnetic order, a distortion shifts atoms by up to 0.02 Å, which is averaged out in the structure that is given."]}, "run_times": {"this_property": ["Drawing of randomly displaced supercells: 2 s on 4 vCPUs (AMD EPYC).", "r²SCAN+rVV10 single point, 74 runs (spin-polarised): from 28 s (60 atoms, 4 k-points) to 3.1 min (100 atoms, 12 k-points) on 16 vCPUs, summing to 97 min.", "PBEsol+U single point, 4 runs (20 atoms, spin-polarised): from 28 s (15 k-points, light settings) to 40 s (25 k-points) on 4 vCPUs (Intel Xeon), summing to 2.1 min.", "PBEsol+U single point, 2 runs (20 atoms, spin-polarised): 53 s (120 k-points) and 54 s (80 k-points) on 16 vCPUs (Intel Xeon).", "PBEsol+U search for the lowest filling of the orbitals, 2 runs (20 atoms, 10 k-points, spin-polarised, light settings): 31 to 36 s each on 4 vCPUs (Intel Xeon).", "PBEsol+U relaxation (20 atoms, 49 k-points, spin-polarised, 4 steps): 34 s on 16 vCPUs (Intel Xeon).", "PBEsol+U single point with band energies, 4 runs (20 atoms, 80 k-points, spin-polarised): from 30 s (bands at 42 k-points) to 65 s (bands at 87 k-points) on 16 vCPUs, summing to 2.8 min.", "PBEsol+U DFPT permittivity and Born charges with their ground state (20 atoms, 80 k-points, further k-points of its own for the field's response, spin-polarised): 13 min on 16 vCPUs (Intel Xeon).", "phono3py and FourPhonon, phonon Boltzmann transport with three-phonon scattering and randomly sampled four-phonon processes, after a fit of force constants to given forces (10 atoms, 845 three-phonon q-points): 4.1 min on 16 vCPUs (Intel Xeon).", "Together these used 32 vCPU-hours."]}}